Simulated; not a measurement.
{"formula": "NaLiMnO3", "space_group": "C2/m", "property": "band gap", "method": {"name": "HSE06, without phonons or spin–orbit coupling", "program": "dft", "known_error": "In our tests on 44 magnetic insulators of 3d metals, HSE06 missed the measured gap, mostly an edge of absorption, by 0.7 eV on average, and was usually too wide."}, "notes": ["Whether the gap is direct is judged in the zone of the magnetic cell, which is twice as large as the crystal's primitive cell and folds its bands.", "Excitations within a partly filled d shell can absorb light far below this gap.", "The remaining notes are on the crystal's structure and ground state.", "r²SCAN+U can choose the wrong magnetic order, or give one to a crystal that really has none."], "structure": {"cell": {"a": 5.138, "b": 8.85, "c": 5.411, "beta": 113.06}, "sites": [["Na", "2a", 0, 0, 0], ["Na", "2d", 0, 0.5, 0.5], ["Li", "4g", 0, 0.3366, 0], ["Mn", "4h", 0, 0.1672, 0.5], ["O", "4i", 0.2169, 0, 0.7173], ["O", "8j", 0.2237, 0.1927, 0.2844]], "relaxed_in": "r²SCAN+U (U = 1.7 eV on Mn)", "starting_structure": "a calculated one from the Open Quantum Materials Database"}, "values": {"band_gap_eV": 3.7, "gap_type": "indirect", "least_direct_gap_eV": 3.78, "sizes_of_the_largest_moments_within_atomic_spheres_μB": {"Mn": 2.66}}, "ground_state": {"method": "r²SCAN+U", "program": "dft", "energy_above_hull_meV_per_atom": 58, "band_gap_eV": 2.58, "magnetic_order": "antiferromagnetic"}, "run_times": {"this_property": ["HSE06 single point with band energies (24 atoms, 32 k-points, bands at 6 k-points, spin-polarised): 56 s on 16 vCPUs (Intel Xeon)."]}}